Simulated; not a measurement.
{"formula": "CuIn2PS2", "space_group": "I-4m2", "property": "piezoelectric response", "method": {"name": "r²SCAN, from the Berry phases and stresses of strained cells, the Born charges and the vibrations at Γ, at 0 K", "program": "dft", "known_error": "In our tests of r²SCAN on three crystals like wurtzite, d₃₃ was 2 to 20% from the measured one, and a soft crystal's coefficients, or those whose electrons' and atoms' parts largely cancel, can be much further off."}, "notes": ["The coefficients are the independent ones of one domain, in Voigt's notation, with x along a and y in the plane of a and b. e is for a held strain, and d for a free crystal.", "The remaining notes are on the crystal's structure and ground state.", "r²SCAN puts Cu's and Ag's filled d levels too high, so such a compound's gap is typically 0.6 to 1.1 eV too narrow, and can close."], "caution": "Some of these results are doubtful; see the notes after them.", "structure": {"cell": {"a": 4.039, "c": 16.707}, "sites": [["Cu", "2a", 0, 0, 0], ["In", "4e", 0, 0, 0.3409], ["P", "2c", 0, 0.5, 0.25], ["S", "4f", 0, 0.5, 0.5699]], "relaxed_in": "r²SCAN", "starting_structure": "a calculated one, made by putting other elements into a structure from the Materials Project or the Crystallography Open Database and relaxing it with the learned potential PET-OMat"}, "values": {"largest_longitudinal_e_C_per_m2": null, "largest_longitudinal_d_pC_per_N": null, "largest_shear_d_pC_per_N": null, "size_of_hydrostatic_d_pC_per_N": null, "largest_longitudinal_g_mV_m_per_N": null, "largest_thickness_coupling_k2_percent": null, "largest_shear_thickness_coupling_k2_percent": null, "largest_clamped_film_e31f_C_per_m2": null, "largest_harvesting_figure_GPa": null, "e_C_per_m2": null, "d_pC_per_N": null}, "ground_state": {"method": "r²SCAN", "program": "dft", "energy_above_hull_meV_per_atom": 16, "magnetic_order": "none"}, "notes_on_the_results": {"notes": ["The numbers that follow are only as calculated, and are too unsure to count as results. In r²SCAN the least direct gap is only 0.22 eV, under our limit of 0.3 eV, below which the response to a field may not be converged.", "Piezoelectric stress coefficients, with x along a and y in the plane of a and b: e₁₅ = 0.24 and e₃₁ = 0.08 C/m². Strain coefficients, for a free crystal, as calculated but too unsure to count: d₁₅ = 6.2 and d₃₁ = 0.9 pC/N.", "Elastic constants, with the atoms free and no field: C₁₁ = 123, C₁₂ = 35.0, C₁₃ = 58.8, C₃₃ = 91.0, C₄₄ = 38.2 and C₆₆ = 17.4 GPa.", "The longitudinal e is largest in size along (x, y, z) = (0.82, 0.00, 0.58), at +0.22 C/m². Of that, −0.80 comes from the electrons with the atoms held, and +1.02 from the atoms' shifts.", "A plate's most nearly longitudinal thickness vibration has a coupling k² of up to 0.3%, with the plate's normal along (x, y, z) = (0.81, 0.00, 0.58). Along it, the static permittivity with the cell held is 13.4, and the stiffness against stretching is 125 GPa. A shear thickness vibration's k² is up to 1.2%, with the normal along a. Its motion is along (x, y, z) = (0.00, 0.00, 1.00), with an e of 0.24 C/m² in size and a stiffness at zero field of 38.2 GPa. The static permittivity along that normal is 13.4.", "In a film that its substrate holds in the plane, the transverse coefficient e₃₁,f, which is the charge on its faces for a stretch in the plane, is up to 0.24 C/m² in size, with the film's normal along the lattice's [110]. With that normal, e₃₁,f is −0.24 C/m² for a stretch along (x, y, z) = (−0.50, 0.50, 0.71), against +0.24 for one across that. Of the −0.24, +0.71 comes from the electrons with the atoms held, and −0.95 from the atoms' shifts. The harvesting figure e₃₁,f²/ε is up to 0.5 GPa, with the normal along the lattice's [110], where the film's relative permittivity is 13.4.", "In size, the largest longitudinal d is 2.8 pC/N, along (x, y, z) = (0.82, 0.00, 0.58). The largest voltage coefficient g of a plate with electrodes on its faces, which is d over the free crystal's permittivity, both along its normal, is 23.0 mV m/N, along (x, y, z) = (0.82, 0.00, 0.58). The largest shear coefficient of any cut is 6.2 pC/N in size, with the field along a, and the shear in a plane that contains the field. The crystal isn't polar, so an equal pressure on all sides gives no polarisation.", "The electrons' and the atoms' parts largely cancel, so e and the figures that follow from it are rough."]}, "run_times": {"this_property": ["r²SCAN DFPT Γ-point phonons, permittivity and Born charges with their ground state (6 atoms, 400 k-points, 4,800-point k-mesh for the density and further k-points of its own for the field's response): 73 s on 16 vCPUs (AMD EPYC).", "r²SCAN single point with Berry-phase polarisation, 3 runs (6 atoms, 11×11×11 k-mesh): 59 to 91 s each on 4 vCPUs (AMD EPYC), summing to 4.0 min.", "r²SCAN single point with Berry-phase polarisation, 2 runs (6 atoms, 11×11×11 k-mesh): 36 to 38 s each on 16 vCPUs (AMD EPYC).", "Together these used 55 vCPU-minutes."]}}